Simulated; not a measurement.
{"material": "amorphous Ni₅₅Ta₂₀Si₁₅Al₁₀", "nominal_atomic_percent": {"Al": 10.0, "Ni": 55.0, "Si": 15.0, "Ta": 20.0}, "how_its_cells_were_made": "The learned potential PET-MAD-S 1.6 cooled 6 melts of about 100 atoms (starting temperature 2200 to 2700 K) at 24 to 30 K/ps, with its pressure corrected to DFT's, to 45% of their starting temperature, and then to 300 K in a few ps. VASP, in r²SCAN at one k-point, without spin, then relaxed each glass's atoms and volume at 0 K. So fast a quench leaves more disorder than a real glass has, and the composition may really crystallise or unmix.", "cell": "Number 2 of 6. One cell's values scatter about the glass's.", "atoms_in_the_cell": {"Al": 10, "Ni": 55, "Si": 15, "Ta": 20}, "structure": {"method": "A learned potential's quench, relaxed in r²SCAN by VASP.", "cubic_cell_side_angstrom": 10.808, "positions_angstrom": {"Al": [[7.1, 0.18, 4.25], [8.41, 2.44, 10.58], [3.08, 2.42, 2.95], [5.06, 2.78, 4.77], [4.42, 0.88, 6.8], [5.33, 7.51, 10.15], [2.03, 7.71, 7.23], [0.83, 4.05, 2.97], [6.56, 7.69, 7.06], [6.73, 0.97, 8.74]], "Ni": [[2.84, 6.6, 5.33], [9.63, 8.62, 9.22], [3.07, 4.22, 4.74], [8.21, 2.64, 7.89], [3.12, 9.78, 6.84], [8.33, 9.69, 2.47], [9.78, 5.91, 9.98], [3.1, 6.62, 0.4], [6.86, 8.06, 1.16], [4.54, 1.91, 9.04], [5.89, 5.72, 8.82], [9.36, 4.96, 1.55], [6.62, 1.53, 6.22], [7.25, 9.5, 8.45], [10.67, 9.17, 5.76], [7.37, 6.35, 5.28], [8.27, 8.83, 4.91], [4.89, 6.36, 4.07], [5.95, 10.32, 1.98], [3.84, 0.66, 1.11], [2.51, 2.52, 10.1], [10.58, 1.47, 6.97], [4.67, 4.27, 2.69], [9.92, 3.93, 6.57], [3.74, 3.15, 6.91], [1.4, 0.87, 0.58], [10.16, 8.5, 3.45], [6.19, 1.32, 0.27], [9.45, 2.73, 2.45], [8.94, 7.83, 7.1], [0.73, 5.3, 5.18], [7.38, 2.58, 3.82], [9.74, 0.8, 0.97], [5.96, 9.89, 6.11], [6.4, 3.49, 9.86], [3.29, 8.49, 9.46], [9.28, 0.44, 9.03], [4.26, 7.22, 7.67], [1.51, 5.23, 9.65], [2.62, 4.16, 1.1], [5.42, 1.77, 2.63], [7.74, 7.38, 9.49], [2.24, 1.34, 7.68], [7.21, 3.92, 5.82], [5.29, 9.97, 10.37], [0.39, 9.87, 1.86], [0.76, 1.7, 2.64], [0.77, 5.81, 0.97], [1.06, 3.39, 8.3], [2.39, 5.24, 7.21], [5.03, 5.03, 0.37], [6.95, 3.52, 1.57], [10.76, 6.31, 3.12], [10.78, 2.6, 4.67], [8.2, 6.79, 2.95]], "Si": [[9.79, 3.87, 8.94], [4.99, 9.46, 8.2], [4.32, 8.25, 5.48], [5.95, 3.35, 7.69], [10.77, 10.07, 10.46], [1.28, 7.86, 1.84], [1.49, 3.32, 6.16], [7.73, 1.21, 2.01], [2.22, 0.04, 2.65], [5.13, 6.63, 1.84], [6.63, 4.89, 3.63], [4.55, 2.87, 0.61], [9.77, 6.98, 5.15], [0.53, 1.43, 9.27], [8.76, 2.14, 5.58]], "Ta": [[3.77, 4.47, 9.12], [0.23, 3.36, 0.35], [3.79, 8.93, 1.51], [2.68, 6.01, 2.92], [8.59, 10.53, 6.7], [4.3, 10.63, 4.13], [9.52, 7.72, 1.02], [9.14, 4.59, 4.13], [5.05, 5.36, 6.26], [1.06, 7.66, 9.96], [7.87, 10.09, 0.01], [1.86, 0.75, 5.23], [6.23, 8.39, 3.6], [7.98, 5.39, 7.74], [0.63, 9.95, 7.86], [10.76, 6.09, 7.61], [7.42, 5.62, 0.3], [1.87, 8.79, 4.23], [2.89, 0.0, 9.65], [10.0, 0.21, 3.99]]}}, "density": {"method": "The volume that VASP's r²SCAN gave after the learned potential's quench.", "known_error": "Against 31 measured amorphous metals it was 3% high on average, and its root-mean-square error in a change was 9%.", "g_per_cm3": 9.92}, "resistivity": {"method": "Calculated by the Kubo–Greenwood formula, in r²SCAN without spin, by our plane-wave PAW DFT code, at 500 eV on a shifted 3×3×3 mesh. The formula's delta function is broadened to a half-width of 0.1 eV at 1/e of its height. The conductivity is averaged over the axes. The structure is VASP's relaxed one, with no thermal motion, so the temperature enters only by the Fermi function. Spin–orbit coupling, localisation beyond the cell, and a real sample's impurities, voids and surfaces are left out.", "known_error": "It narrowly missed our bar on 93 measured amorphous metals with under 40% of Mn, Fe and Co. It was about 10% low on average, and the root-mean-square error of the logarithm was 26% (32% among films), against 53% for one constant. By a split made afterwards, the 71 that are based on transition metals give 21% against 28%, with 83% of clearly different pairs in the right order, where our bar is 85%. All ten that measure over 300 µΩ cm came out at 0.4 to 0.7 of that. Only one of the 93 held nitrogen, and none was a boride or phosphide of an early transition metal.", "at_300_k_microohm_cm": 196.0, "at_other_broadenings_microohm_cm": {"0.05 eV": 193.0, "0.2 eV": 187.0, "0.4 eV": 177.0}, "notes_on_the_results": {"cautions": ["Among the checked alloys that were calculated at 100 to 200 µΩ cm, one constant did as well as this method (22%), so a small difference from another such alloy may not be real."]}}, "density_of_states": {"method": "Our sums over the same levels, in r²SCAN without spin, by our plane-wave PAW DFT code, each broadened by exp(−x²/s²) with s = 0.15 eV, and counting both spins.", "known_error": "It wasn't checked against measurements. A measured Sommerfeld coefficient is larger than the bare one, by the electrons' coupling to vibrations and spins.", "at_the_fermi_level_per_ev_and_atom": 0.56}, "run_times": ["r²SCAN ground state and Kubo–Greenwood sums in our DFT code (100 atoms): 219 s on 16 vCPUs (AMD EPYC)."]}